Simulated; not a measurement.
{"formula": "Ti2NbCu2Zn2", "space_group": "C2/m", "property": "orbital make-up of the electronic states", "method": {"name": "r²SCAN, with Löwdin's projections of the states", "program": "our DFT code", "known_error": "In our tests on 61 crystals, our DFT code and VASP agreed within 0.05 eV on a centre and 1 point on a share nine times in ten, but another choice of orbitals often changes a share by 10 to 60% of itself, and typically moves a centre by 0.1 eV, or by 0.3 for an early metal's d and 0.7 for a metal's p."}, "notes": ["Our DFT code projects the states on free atoms' orbitals, made orthogonal by Löwdin's method, and our own script averages over energy, so counts and shares are approximate.", "A shell's centre is the mean energy of the middle 80% of its filled states, over all its element's atoms, and its marks are the means around their 10% and 90% points. Its count includes its share of the bonds, so a formally empty shell has one too.", "In our tests against measurement (in arXiv:1505.05245 and arXiv:2007.11150), r²SCAN put the d states of Zn and Cd 1.6 to 3.2 eV too high.", "Energies are from the Fermi level, and states are counted down to −12 eV, or −17 for Ti 3d, Nb 4d and Zn 3d. A shell may have gaps between its marks, so its centre is a mean and needn't be a level. Weight in a distant band can pull a mark far out, and the centre too.", "Densities of states are of both spins, and are converged to about 5%, except beside narrow peaks and in dips. Those at the Fermi level are averaged over about 0.1 eV, so beside a steep edge they take in its tail.", "The rest of the states lies in shells that aren't named, such as most elements' outer s, or in no orbital, as between the atoms. Most metals' empty p shells aren't projected on, so their neighbours' counts and shares take in part of that weight.", "The remaining notes are on the crystal's structure and ground state.", "r²SCAN can give a metal moments that are too large, or that the real one lacks, and can choose the wrong order."], "structure": {"cell": {"a": 8.948, "b": 4.087, "c": 5.576, "beta": 92.47}, "sites": [["Ti", "4i", 0.4056, 0, 0.2874], ["Nb", "2a", 0, 0, 0], ["Cu", "4i", 0.131, 0, 0.4387], ["Zn", "4i", 0.2973, 0, 0.8209]], "relaxed_in": "r²SCAN", "starting_structure": "a calculated one from the Alexandria database"}, "values": {"filled_shells": {"Ti 3d": {"electrons_per_atom": 3.1, "centre_eV": -1.66, "lower_mark_eV": -4.5, "upper_mark_eV": -0.3}, "Nb 4d": {"electrons_per_atom": 4.8, "centre_eV": -1.78, "lower_mark_eV": -4.8, "upper_mark_eV": -0.4}, "Cu 3d": {"electrons_per_atom": 9.7, "centre_eV": -3.54, "lower_mark_eV": -4.3, "upper_mark_eV": -2.5}, "Zn 3d": {"electrons_per_atom": 9.9, "centre_eV": -7.26, "lower_mark_eV": -7.4, "upper_mark_eV": -7.0}}, "states_at_the_fermi_level_per_eV_per_atom": 0.56, "mean_states_per_eV_per_atom_in_ranges_from_the_fermi_level": {"−1.5 to 0 eV": 0.8, "−0.3 to 0 eV": 0.6, "0 to 0.3 eV": 0.6, "0 to 1.5 eV": 0.63}, "shares_at_the_fermi_level_percent": {"Ti 3d": 47, "Nb 4d": 23, "Cu 3d": 6, "Zn 3d": 1, "the rest": 23}, "states_at_the_fermi_level_per_eV_per_atom_of_its_element": {"Ti 3d": 0.93, "Nb 4d": 0.92, "Cu 3d": 0.12, "Zn 3d": 0.016}}, "ground_state": {"method": "r²SCAN", "program": "our DFT code", "energy_above_hull_meV_per_atom": 77, "magnetic_order": "antiferromagnetic"}, "notes_on_the_results": {"notes": ["Within 1.5 eV of the Fermi level the density of states, per eV and atom and averaged over about 0.1 eV, is highest (0.94) at −1.35 eV. It stays above half of that from −2.03 to +0.53 eV, which reaches beyond those 1.5 eV. Within 1.5 eV of the Fermi level it is lowest (0.39) at +0.65 eV."]}, "run_times": {"this_property": ["Our DFT code, r²SCAN single point with density of states (14 atoms, 10×10×10 k-mesh, 18×18×18 k-mesh for the density of states, spin-polarised): 5.2 min on 16 vCPUs (AMD EPYC)."]}}